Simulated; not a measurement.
{"formula": "PrZn2", "space_group": "Imma", "property": "electric field gradients and quadrupole couplings", "method": {"name": "r²SCAN", "program": "our DFT code", "known_error": "In our tests on 74 crystals, 83 quadrupole couplings of various elements lay typically 10% from the measured ones, and within 25% four times in five, though small ones can be far off."}, "notes": ["The gradients are for atoms at rest. Vzz is the tensor's principal value of largest size. A coupling is the size of eQVzz/h, for the isotope's tabulated quadrupole moment Q (Stone, IAEA, INDC(NDS)-0833, 2021).", "In our tests on five metals of lanthanides with 4f in the core, each relaxed in both codes, our DFT code's and VASP's gradients at atoms other than the lanthanide and Pt differed by up to a quarter, and small ones and their asymmetries by more.", "Any hyperfine field from the 4f moments of Pr is left out.", "The remaining notes are on the crystal's structure and ground state.", "Pr is calculated as trivalent, with its 4f electrons held in the core, so their moment and levels are left out. Its PAW file is pslibrary's, regenerated with an added f projector that was set by agreement with VASP."], "caution": "The crystal's structure or ground state is in some doubt; see the notes after the results.", "structure": {"cell": {"a": 4.597, "b": 7.521, "c": 7.465}, "sites": [["Pr", "4e", 0, 0.25, 0.0399], ["Zn", "8h", 0, 0.058, 0.6646]], "relaxed_in": "r²SCAN", "starting_structure": "a calculated one from the Materials Project"}, "values": {"sites": {"Pr": {"Vzz_1e21_V_per_m2": null}, "Zn": {"Vzz_1e21_V_per_m2": 2.48, "asymmetry": 0.28, "Vzz_axis": "at 88° to its shortest bond (to Zn)", "isotope": "67Zn", "quadrupole_coupling_size_MHz": 7.31, "highest_NQR_line_MHz": 2.16}}}, "ground_state": {"method": "r²SCAN", "program": "our DFT code", "energy_above_hull_meV_per_atom": 0, "magnetic_order_without_4f_moments": "none"}, "notes_on_the_results": {"notes": ["In 10²¹ V/m², Vzz comes out as +8.49 (asymmetry 0.46) at Pr. That isn't given as a value, since the 4f electrons are frozen as a round shell, which leaves out their own gradient.", "The remaining notes are on the crystal's structure and ground state.", "Only estimates put some other structures of this formula higher, so one may still be lower. They rest partly on a stored DFT result in VASP's r²SCAN, shifted by a fit to the scale of our DFT code's r²SCAN, and partly on a structure that a learned potential relaxed, and DFT didn't."]}, "run_times": {"this_property": ["Our DFT code, r²SCAN single point with electric field gradients (6 atoms, 3,072 k-points): 14 s on 16 vCPUs (AMD EPYC).", "Our DFT code, r²SCAN single point with electric field gradients (6 atoms, 1,440 k-points): 19 s on 4 vCPUs (AMD EPYC).", "Together these used 5.0 vCPU-minutes."]}}